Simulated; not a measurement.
{"formula": "C12H17AlK4O18", "space_group": "P-1", "property": "Bader charges", "method": {"name": "r²SCAN+rVV10, with Bader's analysis of the density", "program": "our DFT code", "known_error": "In our tests on over 100 crystals, our DFT code's and VASP's mean charges of an element differed by 0.01 e in the median, and by about 0.3 e at most, in perchlorates, where our DFT code's match a calculation with all the electrons."}, "notes": ["Sites are numbered by element in the order of the structure's list, and are given only where an element's atoms differ by 0.05 e or more.", "A Bader charge is not an oxidation state: in a salt it's usually smaller, and in an alloy it also counts how the atoms share the space.", "Our own script averages the atoms' charges, and gives any maximum of the density on a bond between two like atoms of a non-metal or metalloid to those atoms.", "The remaining notes are on the crystal's structure and ground state.", "The gap in r²SCAN+rVV10 is typically 20 to 30% too narrow, by our tests."], "values": {"mean_charges_e": {"K": 0.89, "Al": 2.59, "H": 0.35, "C": 0.94, "O": -1.3}, "charges_of_unlike_sites_e": {"H1": 0.63, "H2": 0.08, "H3": 0.04, "H4": 0.07, "H5": 0.61, "H6": 0.61, "H7": 0.62, "H8": 0.64, "H9": 0.03, "C1": 1.71, "C2": 1.7, "C3": -0.04, "C4": 0.59, "C5": -0.01, "C6": 1.69, "O1": -1.37, "O2": -1.29, "O3": -1.29, "O4": -1.36, "O5": -1.34, "O6": -1.28, "O7": -1.25, "O8": -1.29, "O9": -1.27}, "mean_basin_volumes_Å3": {"K": 19.3, "Al": 3.1, "H": 4.0, "C": 6.0, "O": 16.5}}, "structure": {"cell": {"a": 7.206, "b": 9.246, "c": 9.442, "alpha": 64.2, "beta": 70.52, "gamma": 70.3}, "sites": [["K", "2i", 0.0478, 0.493, 0.2328], ["K", "2i", 0.4847, 0.2399, 0.9364], ["Al", "1a", 0, 0, 0], ["H", "1e", 0.5, 0.5, 0], ["H", "2i", 0.0619, 0.078, 0.5156], ["H", "2i", 0.253, 0.1213, 0.5553], ["H", "2i", 0.2408, 0.7606, 0.602], ["H", "2i", 0.3351, 0.4701, 0.5328], ["H", "2i", 0.36, 1.0163, 0.2734], ["H", "2i", 0.4315, 0.2885, 0.6342], ["H", "2i", 0.4033, 0.0201, 0.7803], ["H", "2i", 0.4403, 0.8278, 0.6108], ["C", "2i", 0.0417, 0.7833, 0.3311], ["C", "2i", 0.0562, 0.1388, 0.1703], ["C", "2i", 0.1096, 0.0817, 0.6117], ["C", "2i", 0.1485, 0.9128, 0.7465], ["C", "2i", 0.3026, 0.7832, 0.6798], ["C", "2i", 0.3429, 0.6284, 0.8235], ["O", "2i", 0.093, 0.8091, 0.1791], ["O", "2i", 0.109, 0.6516, 0.4328], ["O", "2i", 0.1382, 0.1804, 0.2386], ["O", "2i", 0.1374, 0.1225, 0.0331], ["O", "2i", 0.2186, 0.9265, 0.861], ["O", "2i", 0.2098, 0.5503, 0.9073], ["O", "2i", 0.3549, 0.396, 0.6397], ["O", "2i", 0.4783, 0.9288, 0.2601], ["O", "2i", 0.4826, 0.4117, 0.1411]], "relaxed_in": "r²SCAN+rVV10", "starting_structure": "a measured one from the Crystallography Open Database"}, "ground_state": {"method": "r²SCAN+rVV10", "program": "our DFT code", "energy_above_hull_meV_per_atom": 90, "magnetic_order": "none"}, "run_times": {"this_property": ["Our DFT code, r²SCAN+rVV10 single point with Bader charges (52 atoms, 80 k-points): 42 s on 16 vCPUs (AMD EPYC)."]}}